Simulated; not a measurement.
{"formula": "Sc5TiRu6", "space_group": "Immm", "property": "optical response and colour of a metal", "method": {"name": "r²SCAN", "program": "dft", "known_error": "In our tests on 21 metals, its reflectance near 633 nm missed the measured one by 4 percentage points in the median, but by 19 to 28 in copper, TiN and AuAl₂, and in an earlier test by 38 in VN."}, "notes": ["The spectrum is that of independent particles, without local fields or spin–orbit coupling. The free electrons' damping isn't calculated, but taken as 0.1 eV. The transitions between bands are smeared by 0.1 eV, and their lifetimes, which would smooth peaks and dips, are left out.", "A reflectance is a flat surface's at normal incidence, and the colour is that of its mirror reflection in daylight. They and ε are means over polarisations. The film is free-standing and has that mean ε, and the sunlight is AM1.5G. The sphere is far smaller than the wavelength, and a value for a range is a mean over photon energy. The dip is the lowest clear local minimum from 390 to 750 nm, and its place is only rough.", "The lowest plasmon is taken as the first energy at which ε₁ rises through zero with an ε₂ under 2, or under 5 if that zero is sharp. The strongest peak of energy loss can lie far higher. Over 8 eV ε₁ often grazes zero, so the plasmon can be many eV wide, and another zero could have counted. Its energy hasn't been tested against measurement."], "values": {"unscreened_plasma_energy_of_free_electrons_eV": 6.36, "least_unscreened_plasma_energy_over_polarisations_eV": 6.1, "polarisation_of_plasmon_and_onset": "along b", "lowest_plasmon_eV": 11.09, "interband_onset_eV": null, "reflectance_percent": {"450 nm": 47, "550 nm": 45, "633 nm": 41, "650 nm": 39}, "permittivity_at_633_nm": {"ε1": 8.1, "ε2": 13}, "dip_in_reflectance": {"wavelength_nm": 710, "reflectance_percent": 33}, "interband_ε2": {"0.5 eV": 29, "0.75 eV": 15, "1 eV": 5.7, "1.25 eV": 3.1, "1.5 eV": 6.2, "2 eV": 13, "3 eV": 17, "5 eV": 14}, "colour_CIELAB": {"L*": 72, "a*": -2, "b*": -3, "C*": 4}, "sunlight_absorbed_by_an_opaque_piece_percent": 41, "daylight_through_a_10_nm_film_percent": 28, "width_of_hyperbolic_range_eV": 0.0, "absorption_of_a_small_sphere_in_water_um2_per_um3": {"400 to 700 nm": 12, "700 to 1350 nm": 10}, "mean_interband_ε2_from_800_to_2500_nm": 10}, "structure": {"cell": {"a": 4.484, "b": 6.346, "c": 13.437}, "sites": [["Sc", "2a", 0, 0, 0], ["Sc", "4i", 0, 0, 0.3334], ["Sc", "4j", 0.5, 0, 0.1661], ["Ti", "2d", 0.5, 0, 0.5], ["Ru", "4h", 0, 0.24, 0.5], ["Ru", "8l", 0, 0.2554, 0.1626]], "relaxed_in": "r²SCAN", "starting_structure": "a guess, made by putting other elements into another crystal's structure, and relaxing or resizing it with learned potentials"}, "ground_state": {"method": "r²SCAN", "program": "dft", "energy_above_hull_meV_per_atom": 7, "magnetic_order": "none"}, "notes_on_the_results": {"notes": ["The free electrons' plasma energy is 6.36 eV (6.2 along a, 6.8 along b and 6.1 along c). The plasmon is given for light polarised along b, where the crystal conducts best. That polarisation's ε₁ first rises through zero at 1.62 eV, but with an ε₂ of 8.2 that is too damped to count as a plasmon. The lowest zero that is sharp, or has little loss, is the plasmon at 11.09 eV.", "Up to 8 eV, the mean ε₂ of the transitions between bands has a local peak of 20 at 3.8 eV. For light polarised along b, the ε₂ of the transitions between bands is already over 1 at 0.3 eV, the lowest energy that is looked at, so no onset is given. A clear window, in which it stays under 1 just above the plasmon, is looked for only where the plasmon lies under 5 eV.", "Between 0.5 and 5 eV, a small sphere of it in water absorbs with its most prominent peak at 1.46 eV, where its cross-section for each volume is 22 μm² per μm³ and ε is −4.1 + 6.8i for the polarisation that absorbs most. By 5 eV that cross-section has risen further, to 35. The sphere's plasmon needs ε₁ near −3.5 and a small ε₂.", "From 3.87 eV to 4.02 eV, ε₁ is negative for one polarisation and positive for another. But to count as hyperbolic it has to be larger in size than ε₂ in both, and no such range is 0.05 eV wide. Within that stretch it comes nearest at 3.93 eV, where ε is −0.30 + 19i along a, 0.45 + 21i along b and 0.30 + 19i along c."]}, "run_times": {"this_property": ["r²SCAN single point with independent-particle optics (12 atoms, 320 k-points, 160-point k-mesh for the optics, 202 bands, k·p interpolation between the k-points): 4.1 min on 4 vCPUs (Intel Xeon)."]}}